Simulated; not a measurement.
{"formula": "AgCuF3", "space_group": "C2/c", "property": "orbital make-up of the electronic states", "method": {"name": "r²SCAN+U (U = 3 eV on Cu), with Löwdin's projections of the states", "program": "our DFT code", "known_error": "In our tests on eleven compounds of Cr to Ni, VASP's U, which acts on other orbitals than our DFT code's, gave the d states 1 to 9 points more of the valence edge, in one made the lowest empty state another band's, and moved the d states' centre up by up to 0.4 eV and the anion's p down by up to 0.6 in the five where those were compared, while another choice of orbitals often changes a share by 10 to 60% of itself."}, "notes": ["Our DFT code projects the states on free atoms' orbitals, made orthogonal by Löwdin's method, and our own script averages over energy, so counts and shares are approximate.", "A shell's centre is the mean energy of the middle 80% of its filled states, over all its element's atoms, and its marks are the means around their 10% and 90% points. Its count includes its share of the bonds, so a formally empty shell has one too.", "What a shell has below the lowest energy that is counted, as in the 2s bands of N, O and F, is left out, so its count can be short.", "Energies are from the valence-band top, and states are counted down to −12 eV. A shell may have gaps between its marks, so its centre is a mean and needn't be a level. Weight in a distant band can pull a mark far out, and the centre too.", "The U lowers the filled states of the shell that it acts on and raises the empty ones, so these figures depend on its size.", "The shares of the highest filled and the lowest empty state are means over any states that are degenerate with them. Those within 0.3 eV can differ, since a flatter band nearby can outweigh that state.", "The rest of the states lies in shells that aren't named, such as most elements' outer s, or in no orbital, as between the atoms. Most metals' empty p shells aren't projected on, so their neighbours' counts and shares take in part of that weight.", "The remaining notes are on the crystal's structure and ground state.", "In our tests on five chlorides and bromides, the gap in r²SCAN with a U was up to 1.5 eV too narrow. We have tested no fluoride, whose gap may be several eV too narrow.", "r²SCAN+U can choose the wrong magnetic order, or give one to a crystal that really has none.", "Where Cu is beyond divalent, the gap and the moments can be false: r²SCAN with a U gave both to LaCuO₃, whose films are paramagnetic metals (Wang et al., arXiv:2504.07369, 2025).", "With a U, an order of the d orbitals can distort a crystal far more than it really does."], "caution": "The crystal's structure or ground state is in some doubt; see the notes after the results.", "structure": {"cell": {"a": 9.427, "b": 5.764, "c": 5.698, "beta": 126.79}, "sites": [["Ag", "4e", 0, 0.2437, 0.25], ["Cu", "4c", 0.25, 0.25, 0], ["F", "4e", 0, 0.6538, 0.25], ["F", "8f", 0.1991, 0.0227, 0.1784]], "relaxed_in": "r²SCAN+U (U = 3 eV on Cu)", "starting_structure": "a calculated one from the Alexandria database"}, "values": {"filled_shells": {"Ag 4d": {"electrons_per_atom": 10.0, "centre_eV": -0.48, "lower_mark_eV": -2.0, "upper_mark_eV": -0.2}, "Cu 3d": {"electrons_per_atom": 9.1, "centre_eV": -3.41, "lower_mark_eV": -5.9, "upper_mark_eV": -1.5}, "F 2p": {"electrons_per_atom": 5.7, "centre_eV": -3.74, "lower_mark_eV": -5.7, "upper_mark_eV": -1.5}}, "shares_within_0.3_eV_of_the_valence_band_top_percent": {"Ag 4d": 83, "F 2p": 16, "Cu 3d": 1, "the rest": 1}, "shares_within_0.3_eV_of_the_conduction_band_bottom_percent": {"Cu 3d": 76, "F 2p": 18, "the rest": 6}, "shares_of_the_highest_filled_state_percent": {"Ag 4d": 77, "F 2p": 21, "Cu 3d": 1}, "shares_of_the_lowest_empty_state_percent": {"Cu 3d": 79, "F 2p": 16, "Ag 4d": 1, "the rest": 4}}, "ground_state": {"method": "r²SCAN+U", "program": "our DFT code", "energy_above_hull_meV_per_atom": 1, "magnetic_order": "antiferromagnetic"}, "notes_on_the_results": {"notes": ["The remaining notes are on the crystal's structure and ground state.", "The crystal's relaxation began in space group Imma with 10 atoms in the primitive cell, and didn't keep that symmetry.", "The electrons with a U may settle in several states, and this is the lowest that a search found in this cell."]}, "run_times": {"this_property": ["Our DFT code, r²SCAN+U single point with density of states (20 atoms, 100 k-points, 800-point k-mesh for the density of states, spin-polarised): 2.0 min on 16 vCPUs (AMD EPYC)."]}}